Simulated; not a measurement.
{"formula": "C10H10Br2Cl6N2Sn", "space_group": "P2_1/c", "property": "electric field gradients and quadrupole couplings", "method": {"name": "r²SCAN+rVV10", "program": "dft", "known_error": "In our tests on 74 crystals, 83 quadrupole couplings of various elements lay typically 10% from the measured ones, and within 25% four times in five, though small ones can be far off."}, "notes": ["The gradients are for atoms at rest. Vzz is the tensor's principal value of largest size. A coupling is the size of eQVzz/h, for the isotope's tabulated quadrupole moment Q (Stone, IAEA, INDC(NDS)-0833, 2021). A site's number counts its element's sites in the structure's order.", "Spin–orbit coupling is left out, which can move the gradients at and beside Sn. In our tests it moved some heavy elements' by next to nothing, and Bi's in Bi₂Se₃ by over half.", "Our tests had no ²H, and no ¹⁴N in a molecule. Where water or a CH₃, NH₃ or NH₄ group turns, a measured coupling is an average, and can be far smaller.", "The remaining notes are on the crystal's structure and ground state.", "In a crystal of molecules, the gap in r²SCAN+rVV10 was typically 35 to 45% narrower than by G₀W₀ in our tests."], "structure": {"cell": {"a": 8.929, "b": 10.678, "c": 11.102, "beta": 118.15}, "sites": [["N", "4e", 0.2628, 0.1862, 0.4101], ["H", "4e", 0.1414, 0.1538, 0.3501], ["H", "4e", 0.2284, 0.1801, 0.7663], ["H", "4e", 0.2778, 0.7118, 0.382], ["H", "4e", 0.3915, 0.6151, 0.7988], ["H", "4e", 0.468, 0.6034, 0.6005], ["Sn", "2a", 0, 0, 0], ["C", "4e", 0.3199, 0.2195, 0.8628], ["C", "4e", 0.3613, 0.1278, 0.5285], ["C", "4e", 0.4093, 0.7402, 0.4412], ["C", "4e", 0.4714, 0.663, 0.8936], ["C", "4e", 0.4855, 0.1799, 0.9366], ["Br", "4e", 0.2606, -0.0014, 0.5782], ["Cl", "4e", 0.0536, 0.5277, 0.3022], ["Cl", "4e", 0.0926, 0.7152, 0.5731], ["Cl", "4e", 0.2897, 0.0756, 0.1357]], "relaxed_in": "r²SCAN+rVV10", "starting_structure": "a measured one from the Crystallography Open Database"}, "values": {"sites": {"N": {"Vzz_1e21_V_per_m2": 2.63, "asymmetry": 0.8, "isotope": "14N", "quadrupole_coupling_size_MHz": 1.3, "highest_NQR_line_MHz": 1.23}, "H1": {"Vzz_1e21_V_per_m2": 2.87, "asymmetry": 0.18, "isotope": "2H", "quadrupole_coupling_size_MHz": 0.198, "highest_NQR_line_MHz": 0.158}, "H2": {"Vzz_1e21_V_per_m2": 2.79, "asymmetry": 0.09, "isotope": "2H", "quadrupole_coupling_size_MHz": 0.193, "highest_NQR_line_MHz": 0.149}, "H3": {"Vzz_1e21_V_per_m2": 2.74, "asymmetry": 0.03, "isotope": "2H", "quadrupole_coupling_size_MHz": 0.189, "highest_NQR_line_MHz": 0.143}, "H4": {"Vzz_1e21_V_per_m2": 2.75, "asymmetry": 0.06, "isotope": "2H", "quadrupole_coupling_size_MHz": 0.19, "highest_NQR_line_MHz": 0.145}, "H5": {"Vzz_1e21_V_per_m2": 2.77, "asymmetry": 0.06, "isotope": "2H", "quadrupole_coupling_size_MHz": 0.192, "highest_NQR_line_MHz": 0.146}, "Sn": {"Vzz_1e21_V_per_m2": 3.32, "asymmetry": 0.33}, "C1": {"Vzz_1e21_V_per_m2": -3.71, "asymmetry": 0.69}, "C2": {"Vzz_1e21_V_per_m2": -2.53, "asymmetry": 0.27}, "C3": {"Vzz_1e21_V_per_m2": 4.66, "asymmetry": 0.15}, "C4": {"Vzz_1e21_V_per_m2": 2.87, "asymmetry": 0.51}, "C5": {"Vzz_1e21_V_per_m2": 3.07, "asymmetry": 0.23}, "Br": {"Vzz_1e21_V_per_m2": 82.1, "asymmetry": 0.15, "isotope": "79Br", "quadrupole_coupling_size_MHz": 613, "highest_NQR_line_MHz": 308}, "Cl1": {"Vzz_1e21_V_per_m2": 15.8, "asymmetry": 0.19, "Vzz_axis": "towards a neighbouring Sn", "isotope": "35Cl", "quadrupole_coupling_size_MHz": 31.2, "highest_NQR_line_MHz": 15.7}, "Cl2": {"Vzz_1e21_V_per_m2": 18.1, "asymmetry": 0.02, "Vzz_axis": "towards a neighbouring Sn", "isotope": "35Cl", "quadrupole_coupling_size_MHz": 35.7, "highest_NQR_line_MHz": 17.9}, "Cl3": {"Vzz_1e21_V_per_m2": 17.7, "asymmetry": 0.04, "Vzz_axis": "towards a neighbouring Sn", "isotope": "35Cl", "quadrupole_coupling_size_MHz": 34.9, "highest_NQR_line_MHz": 17.5}}}, "ground_state": {"method": "r²SCAN+rVV10", "program": "dft", "energy_above_hull_meV_per_atom": 195, "magnetic_order": "none"}, "notes_on_the_results": {"notes": ["By Löwdin's projections, Cl1's p orbital along the axis of Vzz holds 1.65 electrons, and the two across it 1.93 each on average; Cl2's p orbital along the axis of Vzz holds 1.63 electrons, and the two across it 1.95 each on average; Cl3's p orbital along the axis of Vzz holds 1.63 electrons, and the two across it 1.94 each on average. These counts move charge from anions to cations, so they compare only between sites with like neighbours, and to about 0.03 electron. In our tests such counts followed large changes of a gradient, but not always those of about 10%."]}, "run_times": {"this_property": ["r²SCAN+rVV10 single point with electric field gradients (62 atoms, 48 k-points): 38 s on 16 vCPUs (Intel Xeon).", "r²SCAN+rVV10 single point (62 atoms, 48 k-points): 49 s on 16 vCPUs (AMD EPYC).", "Together these used 23 vCPU-minutes."]}}